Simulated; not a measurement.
{"subject": "AlN with In on 2.78% of the Al sites (1.3×10²¹ cm⁻³)", "series": ["Dopants on 2.78% of the Al sites of AlN (1.3×10²¹ cm⁻³)", "In on Al in AlN"], "host": {"name": "AlN", "space_group": "P6_3mc", "conventional_vectors_ang": {"a": [3.107, 0.0, 0.0], "b": [-1.554, 2.691, 0.0], "c": [0.0, 0.0, 4.979]}, "about": "Its lattice was relaxed beforehand in our DFT code, with r²SCAN.", "conduction_edge_at": "Γ", "valence_edge_at": "Γ"}, "cell": {"about": "One neutral dopant in a periodic cell with the undoped lattice, so the dopants form an ordered array, all of them substitutional, with no pairs, clusters or compensating defects. It doesn't show whether so much can be dissolved, or how much of it would be active in a real sample. In particular, one neutral dopant can't form a negative DX centre by taking another's electron.", "formula": "Al35N36In", "nearest_dopants_apart_ang": 9.3, "vectors_ang": [[4.661, -8.072, 0.0], [-9.321, 0.0, 0.0], [0.0, 0.0, -9.958]]}, "structure": {"method": "r²SCAN in VASP 6.6.1 (our patched build), on a k-mesh of 3×3×3, through Γ, with our own optimiser. PBEsol first relaxed 6 starts with no symmetry in a cell of 72 atoms: the dopant on its site, with its neighbours moved out or in, with a bond broken in either of two ways, and shaken. r²SCAN then relaxed the lowest few there, each with the symmetry that it nearly had, and the best once more with no symmetry and a bond stretched. A form with less symmetry is taken only if it's lower by about 0.03 eV. In r²SCAN, a dopant whose valence differs from the replaced atom's began with a moment, and unless one is given lost it, or was lower without it. A hybrid's own relaxation, which wasn't run, might trap a carrier that this leaves free.", "site": "Al site, beside 4 N", "point_group": "3m", "keeps_the_site's_symmetry": true, "dopant's_move_ang": 0.01, "bonds_ang": ["N 2.082", "N 2.082", "N 2.082", "N 2.113"], "the_replaced_atom's_bonds_ang": ["N 1.888", "N 1.888", "N 1.888", "N 1.900"], "atoms_near_the_dopant_ang": ["In 0.000 0.000 0.000", "N 1.708 -0.986 -0.668", "N -1.708 -0.986 -0.668", "N 0.000 1.972 -0.668", "N 0.000 0.000 2.112", "N 0.000 0.000 -3.066", "Al 1.574 -0.909 2.540", "Al -1.574 -0.909 2.540", "Al 0.000 1.818 2.540", "Al 1.580 -0.912 -2.538", "Al -1.580 -0.912 -2.538", "Al 0.000 1.824 -2.538", "Al -3.137 -0.006 -0.008", "Al 3.137 -0.006 -0.008", "Al 1.574 -2.713 -0.008", "Al -1.574 -2.713 -0.008", "Al -1.563 2.720 -0.008", "Al 1.563 2.720 -0.008", "N 0.000 -3.584 -0.593", "N -3.104 1.792 -0.593", "N 3.104 1.792 -0.593", "N -3.103 -0.003 1.896", "N 3.103 -0.003 1.896", "N 1.554 -2.686 1.896", "N -1.554 -2.686 1.896", "N -1.549 2.688 1.896", "N 1.549 2.688 1.896"]}, "lattice_strain": {"method": "r²SCAN in VASP 6.6.1 (our patched build): the doped cell's stress, less the undoped cell's and corrected for the plane waves' cutoff and the forces left on its atoms, over the host's stiffness. This is the strain that would free the cell, to first order, averaged over the dopant's orientations. It includes the free carriers' own effect. The bands below are at the undoped lattice, and the gap's further change is the undoped host's under this strain, in r²SCAN.", "known_error": "Against measured lattices, for 17 dopants in Si, Ge, diamond, GaAs, GaSb and two oxides, the median error in the strain over the dopants' density was 0.25 Å³, or 9%, with every sign right, which passed our check. In those oxides, Nb's in SrTiO₃ was 1% too large, and Sn's in In₂O₃ 37% too small. It has no layered host.", "mean_linear_strain_percent": 0.408, "by_axis_percent": {"across c": 0.379, "along c": 0.464}, "linear_strain_over_the_dopants'_density_ang3": 3.06, "gap's_further_change_eV": -0.107}, "bands": {"method": "Each method is a self-consistent run in VASP 6.6.1 (our patched build) on the structure above, with a Gaussian smearing of 0.08 eV and no spin–orbit coupling. Our own script unfolds its orbitals by projecting them on the host's Bloch states. A doped cell's band edge is where most of the weight of the host's edge state has gone, so the dopant's own states may lie in the gap beyond it. Where the dopant splits degenerate states, an edge or valley is the mean of those that fold onto one k-point of the cell. Changes are from the same cell with no dopant, and an edge's own shift is against the mean potential at the cores of the host's atoms beyond the dopant's neighbours. A share on an atom is that of the weight within all the atoms' spheres. Carriers count as free where over half of their orbital (or 35%, if that gives a whole number of them) lies on the host's few states nearest the edge, or nearly all on its nearest dozen, and the edge itself holds some. Two filled orbitals that share one such state evenly count as one. The plane waves reach 430 eV, with the PAW files Al_GW, In_d_GW and N_GW.", "known_error": "For 11 isovalent dopants in tetrahedral hosts and In₂O₃, HSE06's change of gap, with the lattice free, always had the measured sign, and a median error of 0.02 eV, or 18% (15 to 34% in the meta-GGAs). It missed our check on the differences between one host's dopants. In our tests on F in ZnO and Al in Si, a cutoff of 620 eV with finer grids moved the meta-GGAs' change of gap, Fermi level and mass by at most 1%. For Al in 54 atoms of Si, a finer k-mesh moved HSE06's by 3%, 1% and under 1%. The array's shape matters. For 147 dopants in two shapes of cell, scaled to one concentration, r²SCAN's change of gap differed by a median of 0.012 eV (28% of it), and for one in ten by over 0.04 eV, or more than its own size.", "HSE06, a screened hybrid": {"k_mesh": "2×2×2, shifted off Γ", "spin": "It was run without spin.", "outcome": "It gives no free carriers.", "undoped_gap_eV": 5.582, "gap_change_eV": -0.203, "conduction_edge": {"shift_eV": -0.192, "weight_kept_percent": 95, "on_the_dopant_percent": 8.9}, "valence_edge": {"shift_eV": 0.01, "weight_kept_percent": 93, "on_the_dopant_percent": 2.0}, "gap_between_the_cell's_filled_and_empty_bands_at_the_k_points_run_eV": 5.38, "conduction_band_at_the_level_that_one_electron_for_each_dopant_would_reach": {"slope_over_the_undoped_band's": 0.91, "at_each_pair_of_k_points": [0.85, 0.92, 0.94], "with_only_the_seven_nearest_put_down_to_the_array": 0.9, "with_the_array's_own_slowing": 0.7, "weight_kept_percent": 66, "on_the_dopant_percent": 19.0, "mostly_in_its_shell": "s", "on_the_replaced_atom_when_undoped_percent": 2.0}}, "r²SCAN, a meta-GGA": {"k_mesh": "6×6×6, shifted off Γ", "spin": "It was run without spin.", "outcome": "It gives no free carriers.", "undoped_gap_eV": 4.882, "gap_change_eV": -0.234, "conduction_edge": {"shift_eV": -0.222, "weight_kept_percent": 93, "on_the_dopant_percent": 12.0}, "valence_edge": {"shift_eV": 0.012, "weight_kept_percent": 93, "on_the_dopant_percent": 2.0}, "gap_between_the_cell's_filled_and_empty_bands_at_the_k_points_run_eV": 4.649}, "TASK, a meta-GGA made for band gaps": {"k_mesh": "6×6×6, shifted off Γ", "spin": "It was run without spin.", "outcome": "It gives no free carriers.", "undoped_gap_eV": 5.876, "gap_change_eV": -0.34, "conduction_edge": {"shift_eV": -0.325, "weight_kept_percent": 87, "on_the_dopant_percent": 13.0, "split_between": [{"shift_eV": -0.325, "weight_percent": 87}, {"shift_eV": 0.928, "weight_percent": 12}]}, "valence_edge": {"shift_eV": 0.014, "weight_kept_percent": 93, "on_the_dopant_percent": 2.0}, "gap_between_the_cell's_filled_and_empty_bands_at_the_k_points_run_eV": 5.536, "conduction_band_at_the_level_that_one_electron_for_each_dopant_would_reach": {"slope_over_the_undoped_band's": 0.92, "at_each_pair_of_k_points": [0.92, 0.91, 0.92], "with_only_the_seven_nearest_put_down_to_the_array": 0.92, "with_the_array's_own_slowing": 0.77, "weight_kept_percent": 77, "on_the_dopant_percent": 8.0, "mostly_in_its_shell": "p", "on_the_replaced_atom_when_undoped_percent": 1.9}}, "LAK, a meta-GGA made for gaps and bonding": {"k_mesh": "6×6×6, shifted off Γ", "spin": "It was run without spin.", "outcome": "It gives no free carriers.", "undoped_gap_eV": 5.365, "gap_change_eV": -0.256, "conduction_edge": {"shift_eV": -0.238, "weight_kept_percent": 92, "on_the_dopant_percent": 12.0}, "valence_edge": {"shift_eV": 0.018, "weight_kept_percent": 92, "on_the_dopant_percent": 2.3}, "gap_between_the_cell's_filled_and_empty_bands_at_the_k_points_run_eV": 5.108}, "agreement": "The methods agree on the number of free carriers. At the undoped lattice the gap narrows in HSE06, r²SCAN, TASK and LAK."}, "run_times": ["PBEsol relaxation of a doped cell in VASP, 6 runs (72 atoms): 103 to 283 s each on 8 vCPUs (AMD EPYC, Intel Xeon).", "r²SCAN relaxation of a doped cell in VASP (72 atoms): 631 s on 16 vCPUs (AMD EPYC).", "r²SCAN relaxation of a doped cell in VASP (72 atoms): 923 s on 32 vCPUs (Intel Xeon).", "r²SCAN stress of the doped cell in VASP (72 atoms): 1,015 s on 32 vCPUs (AMD EPYC).", "r²SCAN stress of the undoped cell in VASP (72 atoms): 501 s on 32 vCPUs (AMD EPYC).", "r²SCAN bands of the doped cell in VASP (72 atoms): 743 s on 32 vCPUs (AMD EPYC).", "r²SCAN bands of the undoped cell in VASP (72 atoms): 429 s on 32 vCPUs (AMD EPYC).", "TASK bands of the doped cell in VASP (72 atoms): 549 s on 32 vCPUs (Intel Xeon).", "TASK bands of the undoped cell in VASP (72 atoms): 455 s on 32 vCPUs (Intel Xeon).", "LAK bands of the doped cell in VASP (72 atoms): 733 s on 32 vCPUs (AMD EPYC).", "LAK bands of the undoped cell in VASP (72 atoms): 453 s on 32 vCPUs (Intel Xeon).", "HSE06 bands of the doped cell in VASP (72 atoms): 1,724 s on 32 vCPUs (Intel Xeon).", "HSE06 bands of the undoped cell in VASP (72 atoms): 1,860 s on 32 vCPUs (AMD EPYC)."]}